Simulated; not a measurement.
{"formula": "BaPO3F", "space_group": "P2_1/c", "property": "electric field gradients and quadrupole couplings", "method": {"name": "r²SCAN", "program": "dft", "known_error": "In our tests on 74 crystals, 83 quadrupole couplings of various elements lay typically 10% from the measured ones, and within 25% four times in five, though small ones can be far off."}, "notes": ["The gradients are for atoms at rest. Vzz is the tensor's principal value of largest size. A coupling is the size of eQVzz/h, for the isotope's tabulated quadrupole moment Q (Stone, IAEA, INDC(NDS)-0833, 2021). A site's number counts its element's sites in the structure's order.", "The remaining notes are on the crystal's structure and ground state.", "The gap in r²SCAN is typically 20 to 30% too narrow, by our tests."], "values": {"sites": {"Ba1": {"Vzz_1e21_V_per_m2": 7.36, "asymmetry": 0.76, "isotope": "137Ba", "quadrupole_coupling_size_MHz": 42.0, "highest_NQR_line_MHz": 22.9}, "Ba2": {"Vzz_1e21_V_per_m2": -8.53, "asymmetry": 0.49, "isotope": "137Ba", "quadrupole_coupling_size_MHz": 48.7, "highest_NQR_line_MHz": 25.3}, "P1": {"Vzz_1e21_V_per_m2": 9.17, "asymmetry": 0.08}, "P2": {"Vzz_1e21_V_per_m2": 9.05, "asymmetry": 0.08}, "O1": {"Vzz_1e21_V_per_m2": 7.55, "asymmetry": 0.26, "Vzz_axis": "towards a neighbouring P", "isotope": "17O", "quadrupole_coupling_size_MHz": 4.67, "highest_NQR_line_MHz": 1.38}, "O2": {"Vzz_1e21_V_per_m2": 7.53, "asymmetry": 0.14, "Vzz_axis": "towards a neighbouring P", "isotope": "17O", "quadrupole_coupling_size_MHz": 4.66, "highest_NQR_line_MHz": 1.39}, "O3": {"Vzz_1e21_V_per_m2": 7.55, "asymmetry": 0.23, "Vzz_axis": "towards a neighbouring P", "isotope": "17O", "quadrupole_coupling_size_MHz": 4.67, "highest_NQR_line_MHz": 1.39}, "O4": {"Vzz_1e21_V_per_m2": 7.77, "asymmetry": 0.21, "Vzz_axis": "towards a neighbouring P", "isotope": "17O", "quadrupole_coupling_size_MHz": 4.81, "highest_NQR_line_MHz": 1.43}, "O5": {"Vzz_1e21_V_per_m2": 7.42, "asymmetry": 0.29, "Vzz_axis": "towards a neighbouring P", "isotope": "17O", "quadrupole_coupling_size_MHz": 4.59, "highest_NQR_line_MHz": 1.36}, "O6": {"Vzz_1e21_V_per_m2": 7.49, "asymmetry": 0.2, "Vzz_axis": "towards a neighbouring P", "isotope": "17O", "quadrupole_coupling_size_MHz": 4.64, "highest_NQR_line_MHz": 1.38}, "F1": {"Vzz_1e21_V_per_m2": 16.1, "asymmetry": 0.01}, "F2": {"Vzz_1e21_V_per_m2": 15.7, "asymmetry": 0.05}}}, "structure": {"cell": {"a": 9.307, "b": 8.716, "c": 9.178, "beta": 104.63}, "sites": [["Ba", "4e", 0.0263, 0.1768, 0.1905], ["Ba", "4e", 0.4307, 0.6778, 0.7897], ["P", "4e", 0.2221, 0.5715, 0.0321], ["P", "4e", 0.2774, 0.0578, 0.9805], ["O", "4e", 0.114, 0.0932, 0.9164], ["O", "4e", 0.1446, 0.6873, 0.1074], ["O", "4e", 0.164, 0.5666, 0.8624], ["O", "4e", 0.3237, 0.5993, 0.4424], ["O", "4e", 0.3338, 0.1023, 0.1442], ["O", "4e", 0.3895, 0.5723, 0.0853], ["F", "4e", 0.1763, 0.0934, 0.5859], ["F", "4e", 0.3582, 0.1786, 0.8933]], "relaxed_in": "r²SCAN", "starting_structure": "a calculated one from the Materials Project"}, "ground_state": {"method": "r²SCAN", "program": "dft", "energy_above_hull_meV_per_atom": 0, "magnetic_order": "none"}, "notes_on_the_results": {"notes": ["By Löwdin's projections, O1's p orbital along the axis of Vzz holds 1.56 electrons, and the two across it 1.75 each on average; O3's p orbital along the axis of Vzz holds 1.56 electrons, and the two across it 1.75 each on average; O4's p orbital along the axis of Vzz holds 1.56 electrons, and the two across it 1.76 each on average. These counts move charge from anions to cations, so they compare only between sites with like neighbours, and to about 0.03 electron. In our tests such counts followed large changes of a gradient, but not always those of about 10%."]}, "run_times": {"this_property": ["r²SCAN single point with electric field gradients (48 atoms, 60 k-points): 17 s on 16 vCPUs (AMD EPYC).", "r²SCAN single point (48 atoms, 60 k-points): 45 s on 16 vCPUs (AMD EPYC).", "Together these used 17 vCPU-minutes."]}}